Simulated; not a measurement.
{"formula": "Rb2Ag2ZrS4", "space_group": "C222", "property": "electric field gradients and quadrupole couplings", "method": {"name": "r²SCAN+rVV10", "program": "dft", "known_error": "In our tests on 74 crystals, 83 quadrupole couplings of various elements lay typically 10% from the measured ones, and within 25% four times in five, though small ones can be far off."}, "notes": ["The gradients are for atoms at rest. Vzz is the tensor's principal value of largest size. A coupling is the size of eQVzz/h, for the isotope's tabulated quadrupole moment Q (Stone, IAEA, INDC(NDS)-0833, 2021). A site's number counts its element's sites in the structure's order.", "The remaining notes are on the crystal's structure and ground state.", "r²SCAN+rVV10 puts Cu's and Ag's filled d levels too high, so such a compound's gap is typically 0.6 to 1.1 eV too narrow, and can close."], "caution": "Some of these results are doubtful; see the notes after them.", "values": {"sites": {"Rb": {"Vzz_1e21_V_per_m2": 1.5, "asymmetry": 0.9, "Vzz_axis": "towards a neighbouring S", "isotope": "87Rb", "quadrupole_coupling_size_MHz": 4.84, "highest_NQR_line_MHz": 2.73}, "Ag1": {"Vzz_1e21_V_per_m2": -3.0, "asymmetry": 0.61}, "Ag2": {"Vzz_1e21_V_per_m2": -3.11, "asymmetry": 0.69}, "Zr": {"Vzz_1e21_V_per_m2": -0.062, "asymmetry": 0.85, "isotope": "91Zr", "quadrupole_coupling_size_MHz": 0.262, "highest_NQR_line_MHz": 0.071}, "S": {"Vzz_1e21_V_per_m2": 5.63, "asymmetry": 0.6, "isotope": "33S", "quadrupole_coupling_size_MHz": 9.45, "highest_NQR_line_MHz": 5.0}}}, "structure": {"cell": {"a": 6.033, "b": 13.347, "c": 6.016}, "sites": [["Rb", "4k", 0.25, 0.25, 0.2696], ["Ag", "2a", 0, 0, 0], ["Ag", "2c", 0.5, 0, 0.5], ["Zr", "2b", 0, 0.5, 0], ["S", "8l", 0.2298, 0.3924, 0.7709]], "relaxed_in": "r²SCAN+rVV10", "starting_structure": "a calculated one, made by putting other elements into a structure from the Materials Project or the Crystallography Open Database and relaxing it with the learned potential PET-OMat"}, "ground_state": {"method": "r²SCAN+rVV10", "program": "dft", "energy_above_hull_meV_per_atom": 17, "magnetic_order": "none"}, "notes_on_the_results": {"notes": ["Where the asymmetry is near 1, Vzz's sign and axis say little."]}, "run_times": {"this_property": ["r²SCAN+rVV10 single point with electric field gradients (9 atoms, 144 k-points): 18 s on 4 vCPUs (AMD EPYC)."]}}